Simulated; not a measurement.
{"formula": "TlMnGaSe3", "space_group": "P2_1/m", "property": "relaxed structure and formation energy", "method": {"name": "r²SCAN+rVV10", "program": "our DFT code"}, "notes": ["A learned potential took the relaxation's first steps, and DFT finished it. No distortion of lower symmetry was looked for, except any that an order of spins or orbitals brings, so the crystal may be unstable against one.", "The values with spin–orbit coupling rest on a further run, with no atom moved and the spins started along c. All the others leave it out. In our tests on six compounds, our DFT code and VASP differed by 0.01 eV per atom on average in the coupling's effect on the formation energy.", "The hull is built from a list of measured and predicted phases of these elements, in the same method. Most of those were relaxed by a learned potential and then loosely by DFT, which in a few left the potential's cell as it was.", "In our tests the cohesive energies of 22 transition metals missed by 0.4 eV per atom on average, and a compound carries its elements' errors in proportion.", "Without spin–orbit coupling, which lowers free atoms of Tl, Pb, Bi and Po, the cohesive energy is too high.", "A label such as Se1 counts that element's sites, in the structure's order.", "Our list of phases has no other structure of this formula, so none was compared.", "Without a U, the gap in r²SCAN+rVV10 of a compound with moments on an open d shell can be several times too narrow.", "r²SCAN+rVV10 can choose the wrong magnetic order, or give one to a crystal that really has none."], "values": {"formation_energy_eV_per_atom": -0.673, "energy_above_hull_meV_per_atom": 86, "cohesive_energy_eV_per_atom": 3.5, "band_gap_eV": 0.51, "gap_is_direct": false, "least_direct_gap_eV": 0.68, "density_g_per_cm3": 6.03, "volume_Å3_per_atom": 25.95, "magnetic_order": "antiferromagnetic", "kind_of_order_is_decided_in_this_method": true, "net_moment_μB_per_formula_unit": 0.0, "formation_energy_with_spin_orbit_eV_per_atom": -0.651, "band_gap_with_spin_orbit_eV": 0.53, "dimensions_of_bonding": 3, "is_polar": false, "nearest_neighbours_Å": {"Ga–Se": 2.32, "Mn–Se": 2.5, "Tl–Se": 3.04}, "neighbours": {"Tl": "4 Se (2 at 3.04 and 2 at 3.33 Å) [TlSe₄, all to one side, with angles of 70, 78, 84 and 128°; 3 more Se at 3.68 to 3.72 Å]", "Mn": "5 Se (1 at 2.50, 2 at 2.64 and 2 at 2.73 Å) [MnSe₅ square pyramid]", "Ga": "4 Se (1 at 2.32, 2 at 2.47 and 1 at 2.53 Å) [GaSe₄ tetrahedron, angles 96 to 121°]", "Se1": "1 Ga at 2.32 Å, 2 Mn at 2.73 Å and 2 Tl at 3.33 Å", "Se2": "3 Ga (2 at 2.47 and 1 at 2.53 Å)", "Se3": "3 Mn (1 at 2.50 and 2 at 2.64 Å) and 2 Tl at 3.04 Å"}, "shortest_distances_of_other_pairs_Å": {"Mn–Mn": 3.29, "Ga–Ga": 3.34, "Mn–Ga": 3.55, "Tl–Tl": 3.82, "Tl–Ga": 3.89}, "lowest_mixture_of_other_formulas": [{"formula": "TlGaSe2", "space_group": "I4/mcm", "share_of_atoms": 0.667, "formation_energy_eV_per_atom": -0.675, "structure_is_from": "the Materials Project"}, {"formula": "MnSe", "space_group": "P6_3/mmc", "share_of_atoms": 0.333, "formation_energy_eV_per_atom": -0.93, "structure_is_from": "the Materials Project"}], "energy_above_that_mixture_meV_per_atom": 86}, "structure": {"cell": {"a": 7.851, "b": 3.819, "c": 11.16, "beta": 111.44}, "sites": [["Tl", "2e", 0.0055, 0.25, 0.2156], ["Mn", "2e", 0.564, 0.25, 0.4038], ["Ga", "2e", 0.4559, 0.25, 0.8693], ["Se", "2e", 0.2379, 0.25, 0.6619], ["Se", "2e", 0.3342, 0.25, 0.0508], ["Se", "2e", 0.6848, 0.25, 0.6441]], "relaxed_in": "r²SCAN+rVV10", "before_relaxation": {"source": "a calculated one from the Alexandria database", "space_group": "P2_1/m", "cell": {"a": 7.999, "b": 3.867, "c": 11.664, "beta": 109.34}, "sites": [["Tl", "2e", 0.0197, 0.25, 0.2293], ["Mn", "2e", 0.556, 0.25, 0.3937], ["Ga", "2e", 0.465, 0.25, 0.8778], ["Se", "2e", 0.2623, 0.25, 0.6783], ["Se", "2e", 0.3301, 0.25, 0.0487], ["Se", "2e", 0.682, 0.25, 0.6254]]}}, "notes_on_the_results": {"notes": ["Through its 4 Se, Tl shares edges with 2 Tl and 2 Mn, and corners with 6 Mn and 2 Ga. Through its 5 Se, Mn shares edges with 2 Tl and 4 Mn, and corners with 6 Tl and 2 Ga. Through its 4 Se, Ga shares edges with 2 Ga, and corners with 2 Tl, 2 Mn and 2 Ga (Ga–Se–Ga 101°).", "The formation energy is relative to hcp Tl, antiferromagnetic δ-Mn (lower in r²SCAN+rVV10 than its usual form), α-Ga and trigonal Se.", "The band gap is indirect, from Γ to a point near k = (0.43, 0, −0.2). The least direct gap lies at the zone-boundary point k = (0, 0, 0.5). Here k is in the reciprocal axes of the conventional cell."], "on_the_method": {"known_error": "On compounds with a large volume per atom in our tests, it missed measured formation enthalpies by 0.06 eV per atom and volumes by 1.7% on average. Its competing phases and elements may have used any of our builds. Put on one zero, their energies agreed within 0.13 meV per atom in nine of ten, but about one magnetic run in fifty ended in another state."}}, "run_times": {"relaxation_and_ground_state": ["The learned potential PET-OMat, first guess at the structure, which DFT may not use (12 atoms): 8 s on 4 vCPUs (AMD EPYC).", "Our DFT code, r²SCAN+rVV10 single point (12 atoms, 30 k-points, spin-polarised): 9 s on 4 vCPUs (AMD EPYC).", "Our DFT code, r²SCAN+rVV10 single point, 12 runs (spin-polarised): from 5 s (12 atoms, 48 k-points, light settings) to 14 s (24 atoms, 24 k-points, light settings) on 16 vCPUs, summing to 93 s.", "Our DFT code, r²SCAN+rVV10 relaxation, 5 runs (12 atoms, spin-polarised): from 14 s (120 k-points, 2 steps) to 62 s (60 k-points, 10 steps) on 16 vCPUs, summing to 2.7 min.", "Our DFT code, r²SCAN+rVV10 single point with band energies, 3 runs (12 atoms, spin-polarised): from 10 s (48 k-points, bands at 13 k-points) to 56 s (120 k-points, bands at 136 k-points) on 16 vCPUs, summing to 89 s.", "Our DFT code, r²SCAN+rVV10+SOC single point with band energies (12 atoms, 48 k-points, bands at 13 k-points): 31 s on 16 vCPUs (AMD EPYC).", "Together these used 1.7 vCPU-hours."]}}